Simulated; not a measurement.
{"formula": "BaSrGa3", "space_group": "Cmcm", "property": "electric field gradients and quadrupole couplings", "method": {"name": "r²SCAN", "program": "dft", "known_error": "In our tests on 74 crystals, 83 quadrupole couplings of various elements lay typically 10% from the measured ones, and within 25% four times in five, though small ones can be far off."}, "notes": ["The gradients are for atoms at rest. Vzz is the tensor's principal value of largest size. A coupling is the size of eQVzz/h, for the isotope's tabulated quadrupole moment Q (Stone, IAEA, INDC(NDS)-0833, 2021). A site's number counts its element's sites in the structure's order."], "caution": "Some of these results are doubtful; see the notes after them.", "values": {"sites": {"Ba": {"Vzz_1e21_V_per_m2": -3.42, "asymmetry": 0.71, "isotope": "137Ba", "quadrupole_coupling_size_MHz": 19.5, "highest_NQR_line_MHz": 10.5}, "Sr": {"Vzz_1e21_V_per_m2": -0.83, "asymmetry": 0.7, "isotope": "87Sr", "quadrupole_coupling_size_MHz": 6.09, "highest_NQR_line_MHz": 0.974}, "Ga1": {"Vzz_1e21_V_per_m2": 2.81, "asymmetry": 0.62, "Vzz_axis": "along a", "isotope": "69Ga", "quadrupole_coupling_size_MHz": 11.6, "highest_NQR_line_MHz": 6.17}, "Ga2": {"Vzz_1e21_V_per_m2": 2.99, "asymmetry": 0.24, "Vzz_axis": "along a", "isotope": "69Ga", "quadrupole_coupling_size_MHz": 12.4, "highest_NQR_line_MHz": 6.25}, "Ga3": {"Vzz_1e21_V_per_m2": 4.32, "asymmetry": 0.13, "Vzz_axis": "along a", "isotope": "69Ga", "quadrupole_coupling_size_MHz": 17.9, "highest_NQR_line_MHz": 8.96}}}, "structure": {"cell": {"a": 4.846, "b": 28.187, "c": 4.362}, "sites": [["Ba", "4c", 0, 0.1975, 0.25], ["Sr", "4c", 0, 0.9346, 0.25], ["Ga", "4c", 0, 0.3432, 0.25], ["Ga", "4c", 0, 0.5219, 0.25], ["Ga", "4c", 0, 0.6103, 0.25]], "relaxed_in": "r²SCAN", "starting_structure": "a calculated one from the Alexandria database"}, "ground_state": {"method": "r²SCAN", "program": "dft", "energy_above_hull_meV_per_atom": 20, "magnetic_order": "none"}, "notes_on_the_results": {"notes": ["By Löwdin's projections, Ga1's p orbital along the axis of Vzz holds 0.76 electrons, and the two across it 0.79 each on average; Ga2's p orbital along the axis of Vzz holds 0.82 electrons, and the two across it 0.75 each on average; Ga3's p orbital along the axis of Vzz holds 0.76 electrons, and the two across it 0.75 each on average. These counts move charge from anions to cations, so they compare only between sites with like neighbours, and to about 0.03 electron. In our tests an imbalance of under 0.2 electron followed the gradient poorly.", "At Ba and Sr, a coarser mesh of k-points may change the gradient by up to a quarter, or by 0.04 × 10²¹ V/m² where it is small."]}, "run_times": {"this_property": ["r²SCAN single point with electric field gradients, 2 runs (10 atoms): 18 s (720 k-points) and 36 s (1,344 k-points) on 16 vCPUs (AMD EPYC).", "r²SCAN single point (10 atoms, 280 k-points): 49 s on 4 vCPUs (AMD EPYC).", "Together these used 18 vCPU-minutes."]}}